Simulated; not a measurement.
{"formula": "NaPb2LaS4", "space_group": "I4/mmm", "property": "orbital make-up of the electronic states", "method": {"name": "r²SCAN+rVV10, with Löwdin's projections of the states", "program": "our DFT code", "known_error": "In our tests on 61 crystals, our DFT code and VASP agreed within 0.05 eV on a centre and 1 point on a share nine times in ten, but another choice of orbitals often changes a share by 10 to 60% of itself, and typically moves a centre by 0.1 eV, or by 0.3 for an early metal's d and 0.7 for a metal's p."}, "notes": ["Our DFT code projects the states on free atoms' orbitals, made orthogonal by Löwdin's method, and our own script averages over energy, so counts and shares are approximate.", "A shell's centre is the mean energy of the middle 80% of its filled states, over all its element's atoms, and its marks are the means around their 10% and 90% points. Its count includes its share of the bonds, so a formally empty shell has one too.", "Energies are from the valence-band top, and states are counted down to −12 eV, or −17 for Pb 6s, Pb 6p, La 5d and S 3p. A shell may have gaps between its marks, so its centre is a mean and needn't be a level. Weight in a distant band can pull a mark far out, and the centre too.", "The shares of the highest filled and the lowest empty state are means over any states that are degenerate with them. Those within 0.3 eV can differ, since a flatter band nearby can outweigh that state.", "The rest of the states lies in shells that aren't named, such as most elements' outer s, or in no orbital, as between the atoms. Most metals' empty p shells aren't projected on, so their neighbours' counts and shares take in part of that weight.", "The d shell of La is wide enough to take in part of the neighbours' states, so its weight in the filled states can be too high.", "The f shell of La is empty in the free atom, so its count is mixed in from other states, and its weight in the filled states depends much on the projection.", "r²SCAN puts the empty f levels of La too low, so their share of the lowest empty states can be too high.", "These states are calculated without spin–orbit coupling, which would split Pb 6p, and could mix or swap the make-up of the band edges.", "The remaining notes are on the crystal's structure and ground state.", "Without spin–orbit coupling, the gap in r²SCAN+rVV10 of a compound of Pb, Bi or Po can be far wider than the real one, as it is in PbTe and Bi₂Te₃.", "With spin–orbit coupling a gap in r²SCAN+rVV10 is usually too narrow, so it needn't be nearer the real one than the gap without."], "values": {"filled_shells": {"Pb 6s": {"electrons_per_atom": 1.9, "centre_eV": -7.12, "lower_mark_eV": -10.0, "upper_mark_eV": -1.2}, "Pb 6p": {"electrons_per_atom": 1.5, "centre_eV": null, "lower_mark_eV": null, "upper_mark_eV": -1.8}, "La 5d": {"electrons_per_atom": 1.7, "centre_eV": null, "lower_mark_eV": null, "upper_mark_eV": -1.6}, "La 4f": {"electrons_per_atom": 0.2, "centre_eV": -2.0, "lower_mark_eV": -3.6, "upper_mark_eV": -1.4}, "S 3p": {"electrons_per_atom": 4.8, "centre_eV": -2.52, "lower_mark_eV": -4.5, "upper_mark_eV": -1.3}}, "shares_within_0.3_eV_of_the_valence_band_top_percent": {"S 3p": 49, "Pb 6s": 29, "La 5d": 13, "Pb 6p": 7, "the rest": 2}, "shares_within_0.3_eV_of_the_conduction_band_bottom_percent": {"Pb 6p": 67, "La 4f": 7, "S 3p": 5, "Pb 6s": 1, "the rest": 19}, "shares_of_the_highest_filled_state_percent": {"S 3p": 51, "Pb 6s": 33, "La 5d": 15}, "shares_of_the_lowest_empty_state_percent": {"Pb 6p": 71, "La 4f": 6, "S 3p": 1, "the rest": 21}}, "structure": {"cell": {"a": 5.87, "c": 11.856}, "sites": [["Na", "2a", 0, 0, 0], ["Pb", "4d", 0, 0.5, 0.25], ["La", "2b", 0, 0, 0.5], ["S", "4c", 0, 0.5, 0], ["S", "4e", 0, 0, 0.2567]], "relaxed_in": "r²SCAN+rVV10", "starting_structure": "a calculated one from the Alexandria database"}, "ground_state": {"method": "r²SCAN+rVV10", "program": "our DFT code", "energy_above_hull_meV_per_atom": 0, "magnetic_order": "none"}, "notes_on_the_results": {"notes": ["Part of Pb 6p lies far down, among the s bands, which pull its lower mark down to −12.5 eV, and can pull its centre too, which comes out at −4.51 eV, so neither is given as a value.", "Part of La 5d lies far down, among the s bands, which pull its lower mark down to −12.3 eV, and can pull its centre too, which comes out at −4.09 eV, so neither is given as a value."]}, "run_times": {"this_property": ["Our DFT code, r²SCAN+rVV10 single point with density of states (8 atoms, 5×5×5 k-mesh, 11×11×11 k-mesh for the density of states): 22 s on 16 vCPUs (Intel Xeon)."]}}